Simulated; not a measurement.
{"formula": "VP4", "space_group": "C2/m", "property": "altermagnetism and spin splitting", "method": {"name": "r²SCAN", "program": "dft", "known_error": "Its classing of a given order agreed with a second analysis for all 137 antiferromagnets in our tests, so it is as sure as the calculated order and structure."}, "notes": ["The remaining notes are on the crystal's structure and ground state.", "r²SCAN can give a metal moments that are too large, or that the real one lacks, and can choose the wrong order."], "caution": "The crystal's structure or ground state is in some doubt; see the notes after the results.", "structure": {"cell": {"a": 9.983, "b": 3.293, "c": 5.127, "beta": 108.56}, "sites": [["V", "2a", 0, 0, 0], ["P", "4i", 0.2278, 0, 0.341], ["P", "4i", 0.4359, 0, 0.2773]], "relaxed_in": "r²SCAN", "starting_structure": "a guess, made by putting other elements into another crystal's structure, and relaxing or resizing it with learned potentials"}, "values": {"is_altermagnet": false, "largest_spin_moment_within_a_sphere_μB": 0.97}, "ground_state": {"method": "r²SCAN", "program": "dft", "energy_above_hull_meV_per_atom": 50, "magnetic_order": "antiferromagnetic"}, "notes_on_the_results": {"notes": ["In the calculated order, spins are parallel out to 3.29 Å, and opposed in all of the V–V pairs at 5.13 Å and in all at 5.26 Å. The real crystal's pattern can be another.", "It isn't an altermagnet, since a translation takes one spin's atoms to the other's, which makes the two spins' bands the same at every k-point. None of the orders that were searched is one.", "The remaining notes are on the crystal's structure and ground state.", "The crystal lies 50 meV per atom above another structure of this formula, a measured one (COD 1536132) in space group C2/c."]}}